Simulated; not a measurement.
{"formula": "Ba2AuScO6", "space_group": "R-3m", "property": "band gap", "method": {"name": "HSE06, without phonons or spin–orbit coupling, but for the values that name the coupling", "program": "dft", "known_error": "In our one test on a compound with trivalent Cu, Ag or Au, the mixed-valent AgO, HSE06's gap was a few tenths of an eV narrower than the measured one, though it often overstates other metals' gaps between d levels."}, "notes": ["If this gap lies between the filled and the empty d levels of Au, excitations within that shell can absorb light far below it.", "The change that spin–orbit coupling makes to the gap is from HSE06 made self-consistent with it.", "Coordinates of k are in the reciprocal axes of the conventional cell."], "values": {"band_gap_eV": 3.67, "gap_type": "indirect, but nearly direct", "valence_top_at": "zone-boundary point k = (0, 0.5, 1)", "conduction_bottom_at": "Γ", "least_direct_gap_eV": 3.68, "least_direct_gap_at": "zone-boundary point k = (0, 0.5, 1)", "band_gap_with_spin_orbit_eV": 3.67, "least_direct_gap_with_spin_orbit_eV": 3.69}, "structure": {"cell": {"a": 5.856, "c": 29.203}, "sites": [["Ba", "6c", 0, 0, 0.1302], ["Ba", "6c", 0, 0, 0.2852], ["Au", "3a", 0, 0, 0], ["Au", "3b", 0, 0, 0.5], ["Sc", "6c", 0, 0, 0.4065], ["O", "18h", 0.1554, 0.8446, 0.4573], ["O", "18h", 0.161, 0.839, 0.0388]], "relaxed_in": "r²SCAN", "starting_structure": "a calculated one from the Alexandria database"}, "ground_state": {"method": "r²SCAN", "program": "dft", "energy_above_hull_meV_per_atom": 21, "band_gap_eV": 2.43, "band_gap_with_spin_orbit_eV": 2.42, "magnetic_order": "none"}, "notes_on_the_results": {"notes": ["In hindsight, the test on AgO probably shows no error of HSE06's."]}, "run_times": {"this_property": ["HSE06 single point, 2 runs (20 atoms): 14 s (16 k-points) and 15 s (32 k-points) on 16 vCPUs (AMD EPYC).", "HSE06+SOC single point (20 atoms, 16 k-points): 1.9 min on 16 vCPUs (Intel Xeon).", "Together these used 39 vCPU-minutes."]}}